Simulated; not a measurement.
{"formula": "NiPdZn2", "space_group": "Fm-3m", "property": "relaxed structure and formation energy", "method": {"name": "r²SCAN", "program": "dft", "known_error": "On alloys and other crystals with few anions or none in our tests, it missed measured formation enthalpies by 0.05 eV per atom and volumes by 1.5% on average. Its competing phases and elements may have used any of our builds. Put on one zero, their energies agreed within 0.13 meV per atom in nine of ten, but about one magnetic run in fifty ended in another state."}, "notes": ["A learned potential took the relaxation's first steps, and DFT finished it. No distortion of lower symmetry was looked for, except any that an order of spins or orbitals brings, so the crystal may be unstable against one.", "The hull is built from a list of measured and predicted phases of these elements, in the same method. Most of those were relaxed by a learned potential and then loosely by DFT, which in a few left the potential's cell as it was.", "In our tests the cohesive energies of 22 transition metals missed by 0.4 eV per atom on average, and a compound carries its elements' errors in proportion.", "The states at the Fermi level are averaged over about 0.1 eV.", "The formation energy is relative to ferromagnetic fcc Ni, fcc Pd (ferromagnetic in r²SCAN, unlike the real metal; the moments lower that metal by about 10 meV per Pd atom) and hcp Zn.", "Our list of phases has no other structure of this formula, so none was compared."], "values": {"formation_energy_eV_per_atom": -0.37, "energy_above_hull_meV_per_atom": 55, "cohesive_energy_eV_per_atom": 3.29, "band_gap_eV": 0.0, "states_at_fermi_level_per_eV_per_atom": 0.53, "unenhanced_sommerfeld_coefficient_mJ_per_K2_per_mol_of_atoms": 1.25, "density_g_per_cm3": 9.57, "volume_Å3_per_atom": 12.83, "magnetic_order": "none", "dimensions_of_bonding": 3, "is_polar": false, "nearest_neighbours_Å": {"Ni–Zn": 2.55, "Pd–Zn": 2.55}, "neighbours": {"Ni": "8 Zn at 2.55 Å and 6 Pd at 2.95 Å", "Pd": "8 Zn at 2.55 Å and 6 Ni at 2.95 Å", "Zn": "4 Pd at 2.55 Å, 4 Ni at 2.55 Å and 6 Zn at 2.95 Å"}, "lowest_mixture_of_other_formulas": [{"formula": "NiZn", "space_group": "P4/mmm", "share_of_atoms": 0.5, "formation_energy_eV_per_atom": -0.254, "structure_is_from": "the Materials Project"}, {"formula": "PdZn", "space_group": "P4/mmm", "share_of_atoms": 0.5, "formation_energy_eV_per_atom": -0.596, "structure_is_from": "the Materials Project"}], "energy_above_that_mixture_meV_per_atom": 55}, "structure": {"cell": {"a": 5.899}, "sites": [["Ni", "4a", 0, 0, 0], ["Pd", "4b", 0.5, 0.5, 0.5], ["Zn", "8c", 0.25, 0.25, 0.25]], "relaxed_in": "r²SCAN", "before_relaxation": {"source": "a calculated one from the Alexandria database", "space_group": "Fm-3m", "cell": {"a": 5.989}, "sites": [["Ni", "4a", 0, 0, 0], ["Pd", "4b", 0.5, 0.5, 0.5], ["Zn", "8c", 0.25, 0.25, 0.25]]}}, "notes_on_the_results": {"notes": ["The relaxed crystal is itself among the listed phases, one built by analogy.", "No lower state came from starting with parallel or opposed spins."]}, "run_times": {"relaxation_and_ground_state": ["The learned potential PET-OMat, first guess at the structure, which DFT may not use (4 atoms): 9 s on 4 vCPUs (AMD EPYC).", "r²SCAN single point, 8 runs: from 4 s (4 atoms, 864 k-points, light settings) to 14 s (8 atoms, 432 k-points, spin-polarised, light settings) on 4 vCPUs (Intel Xeon), summing to 65 s.", "r²SCAN relaxation, 2 runs (4 atoms, 5 steps): 8 s (9×9×9 k-mesh) and 20 s (16×16×16 k-mesh) on 4 vCPUs (Intel Xeon).", "r²SCAN single point with band energies (4 atoms, 1,024 k-points, bands at 145 k-points): 11 s on 4 vCPUs (Intel Xeon).", "Together these used 7.5 vCPU-minutes."]}}